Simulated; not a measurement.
{"formula": "Li3Mn3RhS8", "space_group": "R-3m", "property": "a calculation that gave no result", "of": {"calculation": "magnetocrystalline anisotropy", "settings": {"functional": "r2SCAN", "self-consistent": false}}, "method": {"name": "magnetocrystalline anisotropy, for the crystal as relaxed in r²SCAN", "program": "dft"}, "notes": ["The remaining notes are on the crystal's structure and ground state.", "Without a U, r²SCAN can turn an insulating sulfide or selenide with moments into a metal, as r²SCAN did GaV₄S₈ in our tests, though most such metals had no gap in HSE06 either.", "r²SCAN can give a metal moments that are too large, or that the real one lacks, and can choose the wrong order."], "caution": "The crystal's structure or ground state is in some doubt; see the notes after the results.", "structure": {"cell": {"a": 6.965, "c": 18.071}, "sites": [["Li", "9d", 0.5, 0, 0.5], ["Mn", "9e", 0.5, 0, 0], ["Rh", "3a", 0, 0, 0], ["S", "6c", 0, 0, 0.2585], ["S", "18h", 0.1643, 0.8357, 0.0732]], "relaxed_in": "r²SCAN", "starting_structure": "a calculated one, made by putting other elements into a structure from the Materials Project or the Crystallography Open Database and relaxing it with the learned potential PET-OMat"}, "ground_state": {"method": "r²SCAN", "program": "dft", "energy_above_hull_meV_per_atom": 33, "magnetic_order": "ferrimagnetic", "kind_of_order_is_decided_in_this_method": false}, "notes_on_the_results": {"notes": ["The anisotropy is not settled, since the spins' response to spin–orbit coupling comes out unstable. An unstable response may be the method's fault, or the calculated collinear order may be no minimum.", "The remaining notes are on the crystal's structure and ground state.", "The magnetic order is undecided, since most of the net moment is that of Mn spins, alone or in chains or layers, on which the other spins' couplings largely cancel, and no order was obtained that differs only in that these alternate.", "In its magnetic order, a distortion strains the crystal by up to 0.8% and shifts atoms by up to 0.05 Å, which is averaged out in the structure that is given."]}, "run_times": {"this_calculation": ["r²SCAN single point with force-theorem magnetic anisotropy, stopped by an error, 3 runs (15 atoms, 144 k-points, spin-polarised): 53 s to 3.0 min each on 16 vCPUs (Intel Xeon), summing to 5.2 min."]}}